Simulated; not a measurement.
{"formula": "BaTeF6", "space_group": "C2/m", "property": "relaxed structure and formation energy", "method": {"name": "r²SCAN", "program": "our DFT code", "known_error": "On oxides and halides in our tests, it missed measured formation enthalpies by 0.07 eV per atom and volumes by 1% on average. Its competing phases and elements may have used any of our builds. Put on one zero, their energies agreed within 0.13 meV per atom in nine of ten, but about one magnetic run in fifty ended in another state."}, "notes": ["DFT took every step of the relaxation. No distortion of lower symmetry was looked for, except any that an order of spins or orbitals brings, so the crystal may be unstable against one.", "The values with spin–orbit coupling rest on a further run, with no atom moved. All the others leave it out. In our tests on six compounds, our DFT code and VASP differed by 0.01 eV per atom on average in the coupling's effect on the formation energy.", "The hull is built from a list of measured and predicted phases of these elements, in the same method. Most of those were relaxed by a learned potential and then loosely by DFT, which in a few left the potential's cell as it was.", "A label such as F1 counts that element's sites, in the structure's order.", "The formation energy is relative to bcc Ba, trigonal Te and F₂ molecules.", "The gap of a halide in r²SCAN is typically 25 to 35% too narrow, by our tests.", "With spin–orbit coupling a gap in r²SCAN is usually too narrow, so it needn't be nearer the real one than the gap without."], "caution": "Some of these results are doubtful; see the notes after them.", "structure": {"cell": {"a": 11.41, "b": 6.616, "c": 6.585, "beta": 125.24}, "sites": [["Ba", "2a", 0, 0, 0], ["Te", "2d", 0, 0.5, 0.5], ["F", "4i", 0.2779, 0, 0.2476], ["F", "8j", 0.0151, 0.2776, 0.293]], "relaxed_in": "r²SCAN", "before_relaxation": {"source": "a calculated one from the Alexandria database", "space_group": "C2/m", "cell": {"a": 11.44, "b": 6.669, "c": 6.612, "beta": 125.08}, "sites": [["Ba", "2a", 0, 0, 0], ["Te", "2d", 0, 0.5, 0.5], ["F", "4i", 0.2783, 0, 0.2383], ["F", "8j", 0.0203, 0.2779, 0.2984]]}}, "values": {"formation_energy_eV_per_atom": -2.874, "energy_above_hull_meV_per_atom": 149, "cohesive_energy_eV_per_atom": 4.07, "band_gap_eV": 4.81, "gap_is_direct": true, "least_direct_gap_eV": 4.81, "density_g_per_cm3": 3.1, "volume_Å3_per_atom": 25.38, "magnetic_order": "none", "formation_energy_with_spin_orbit_eV_per_atom": -2.863, "band_gap_with_spin_orbit_eV": 4.38, "least_direct_gap_with_spin_orbit_eV": 4.38, "dimensions_of_bonding": 3, "is_polar": false, "nearest_neighbours_Å": {"Te–F": 2.08, "Ba–F": 2.6}, "neighbours": {"Ba": "6 F at 2.60 Å [BaF₆ octahedron]", "Te": "6 F at 2.08 Å [TeF₆ octahedron]", "F1": "1 Te at 2.08 Å and 1 Ba at 2.60 Å", "F2": "1 Te at 2.08 Å and 1 Ba at 2.60 Å"}, "lowest_mixture_of_other_formulas": [{"formula": "BaTe2F10", "space_group": "C2/c", "share_of_atoms": 0.812, "formation_energy_eV_per_atom": -2.752, "structure_is_from": "the Materials Project"}, {"formula": "BaF2", "space_group": "Fm-3m", "share_of_atoms": 0.188, "formation_energy_eV_per_atom": -4.183, "structure_is_from": "the Materials Project"}], "energy_above_that_mixture_meV_per_atom": 146, "lower_form_from_a_second_start": {"space_group": "R-3m", "cell": {"a": 7.609, "c": 7.674}, "sites": [["Ba", "3a", 0, 0, 0], ["Te", "3b", 0, 0, 0.5], ["F", "18h", 0.121, 0.879, 0.6739]]}}, "measured": ["Measured on BaTeF6 (Fdd2): volume 16.11 Å³/atom (diffraction)."], "notes_on_the_results": {"notes": ["Through its 6 F, Ba shares corners with 6 Te. Through its 6 F, Te shares corners with 6 Ba.", "Started from a learned potential's guess instead, DFT relaxes the crystal into another form, with space group R-3m and 16.03 Å³ per atom, which is 43 meV per atom lower.", "Neighbours in that form: Ba has 12 F (6 at 2.80 and 6 at 2.97 Å). Te has 6 F at 2.08 Å [TeF₆ octahedron, angles 83 to 97°]. F has 1 Te at 2.08 Å and 2 Ba at 2.80 and 2.97 Å.", "The other values and the later notes are of the crystal, and not of that form.", "The crystal lies 149 meV per atom above another structure of this formula, one built by analogy with a form of PbTeF₆, in space group P2_1/c. That structure has a formation energy of −3.023 eV per atom and 15.8 Å³ per atom, and is listed with 32 atoms in its primitive cell. On its own mesh of k-points, that structure's gap is 5.7 eV in r²SCAN.", "Another structure of this formula, a measured one (COD 1521201) in space group Fdd2, lies 147 meV per atom below the crystal.", "No moments survive from a start with parallel spins.", "The band gap is direct, at the zone-boundary point k = (1, 0, −0.5). Here k is in the reciprocal axes of the conventional cell."]}, "run_times": {"relaxation_and_ground_state": ["The learned potential PET-MAD, first guess at the structure, which DFT may not use (8 atoms): 15 s on 4 vCPUs (AMD EPYC).", "Our DFT code, r²SCAN single point, 5 runs (8 atoms): from 5 s (3×3×3 k-mesh) to 12 s (192 k-points) on 4 vCPUs (AMD EPYC), summing to 44 s.", "Our DFT code, r²SCAN relaxation, 3 runs (8 atoms): from 9 s (3×3×3 k-mesh, 4 steps) to 13 s (75 k-points, 7 steps) on 4 vCPUs (AMD EPYC), summing to 31 s.", "Our DFT code, r²SCAN single point with band energies, 2 runs (8 atoms, 48 k-points): 12 s (bands at 44 k-points) and 22 s (bands at 118 k-points) on 4 vCPUs (AMD EPYC).", "Our DFT code, r²SCAN+SOC single point with band energies (8 atoms, 3×3×3 k-mesh, bands at 8 k-points): 10 s on 4 vCPUs (AMD EPYC).", "Our DFT code, r²SCAN+SOC single point with band energies (8 atoms, 3×3×3 k-mesh, with a search for the band edges over many further k-points): 9 s on 16 vCPUs (AMD EPYC).", "Together these used 11 vCPU-minutes."]}}